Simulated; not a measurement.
{"reaction": "Mo(NEtMe)6 → MoH(NEtMe)5 + MeN=CHMe", "what": "β-Hydride elimination from NEtMe in hexakis(ethylmethylamido)molybdenum, in the gas", "ligands": {"NEtMe": "ethylmethylamido"}, "about": "Each species is calculated as one uncharged molecule in vacuum, in its lowest form found, whatever its form in a real solid, liquid or vapour. Molecules are chosen to fill series, and some have never been made.", "series": ["β-Hydride elimination from X in MoX6, in the gas"], "method": {"program": "The DFT code, in Gaussian basis sets, with all electrons and scalar relativity (X2C).", "structures": "Shapes, conformers and spins were searched with the learned potential OrbMol-v2. The lowest few of each spin were then relaxed in PBE0-D3(BJ), which also gave the harmonic vibrations. That used x2c-TZVPPall on C and H, and the energies' basis on other atoms.", "energies": "Single points on those structures, each with a search for lower electronic states, in x2c-TZVPPall (quadruple zeta from K on) with added diffuse functions, and with no counterpoise correction. Open shells are unrestricted, and so is a singlet where that lowers it. Each species has the spin that is lowest in ωB97M-V, which is the main method. ωB97M(2) is a double hybrid.", "thermal_terms": "An ideal gas at 1 bar, of rigid rotors with PBE0-D3(BJ)'s unscaled harmonic vibrations. The entropy of modes under about 100 cm⁻¹ is damped by Grimme's formula. Only one conformer counts, so entropies and free energies of floppy molecules are rough. All the methods share these terms, and the spin–orbit shift.", "charges_and_bond_orders": "Intrinsic charges and spin populations come from the DFT code's own form of intrinsic atomic orbitals, and bond orders are Wiberg–Mayer indices in similar orbitals.", "spin_orbit_coupling": "Its shift is that of self-consistent two-component PBE0, in a triple-zeta basis with spin–orbit core potentials on heavy atoms. A light degenerate radical has its first-order lowering instead, and a free F, Cl or Br atom has its hydride's shift plus that lowering (an atom's from the DFT code's built-in PBE atom)."}, "check_against_measurements": "This kind of step is unchecked, as the check had no such case. On 16 measured enthalpies of reductive elimination (of H2, CH4, SiH4 or a halogen, mostly from groups 13 and 14), ωB97M-V is off by a mean of 11 kJ/mol (3.7%), and passes the marks that were set beforehand.", "check_of_the_search": "Of 139 random reactions that were searched again, with 2.5 times the effort and other random starts, 0 of 263 species and 2 of 32 saddles came out over 4 kJ/mol lower. The largest fall in a barrier was 41 kJ/mol (13%). The reaction enthalpies moved by a mean of 0.1 kJ/mol (0.04%). That leaves out 1 whose repeat hadn't ended.", "products_less_reactants": {"enthalpy_at_298_K_kJ_per_mol": {"ωB97M-V": 99.7, "PBE0-D3(BJ)": 117.1, "r²SCAN-D4": 119.1, "ωB97M(2)": 127.9}, "agreement": "The 4 values agree on its sign. They span 28 kJ/mol, or 28% of ωB97M-V's.", "its_parts_kJ_per_mol": {"ωB97M-V electronic energy": 121.1, "spin–orbit shift": 0.0, "PBE0-D3(BJ) zero-point energy": -25.7, "heating to 298 K": 4.4}, "PBE0-D3(BJ)_entropy_at_298_K_J_per_mol_K": 223, "ωB97M-V_Gibbs_energy_at_1_bar_kJ_per_mol": {"298 K": 33, "500 K": -12, "700 K": -56}, "D3(BJ)_dispersion's_part_of_PBE0's_value_kJ_per_mol": 47.1}, "barrier": {"path": "One step, in the reactant's spin, in which a hydrogen moves from the ligand's β carbon to the centre, through a four-membered ring. No other mechanism was searched, and one may be faster.", "no_result": "The learned potential OrbMol-v2 found a saddle point, but neither PBE0-D3(BJ) nor ωB97M-V gave one from it that joins these reactants and products. That doesn't show that there is none."}, "species": [{"species": "Mo(NEtMe)6", "name": "hexakis(ethylmethylamido)molybdenum", "formula": "C18H48MoN6", "spin": "singlet", "starts_relaxed": {"by the learned potential": 76, "by DFT, until clearly higher": 2}, "in_PBE0-D3(BJ)": {"bonds_to_the_centre": [{"ligand": "NEtMe", "count": 5, "distances_Å": {"Mo–N": 2.028}, "bond_order": 0.85, "relaxed_force_constant_N_per_m": 246, "ligand's_intrinsic_charge_e": -0.25}, {"ligand": "NEtMe", "count": 1, "distances_Å": {"Mo–N": 2.039}, "bond_order": 0.84, "relaxed_force_constant_N_per_m": 232, "ligand's_intrinsic_charge_e": -0.26}], "angles_degrees": {"N–Mo–N": [88, 89, 90, 91, 92, 178, 179]}, "centre's_charge_e": {"intrinsic": 1.5, "Bader": 2.44}, "dipole_moment_D": 0.08, "highest_filled_level_eV": -5.4, "orbital_gap_eV": 3.7, "zero_point_energy_kJ_per_mol": 1753.8, "entropy_at_298_K_J_per_mol_K": 851, "strongest_harmonic_infrared_bands_[cm⁻¹,km/mol]": [[893, 309], [1021, 559], [2963, 690], [2972, 404], [3053, 275]], "atoms_Å": "Mo 0.000 0.000 0.000; C 3.134 2.024 2.010; C 2.037 2.150 0.958; N 1.776 0.968 0.156; C 2.946 0.650 -0.629; H 4.109 1.803 1.574; H 2.902 1.248 2.740; H 3.225 2.970 2.548; H 2.316 2.976 0.284; H 1.111 2.442 1.446; H 2.735 -0.160 -1.317; H 3.794 0.347 -0.002; H 3.286 1.523 -1.208; C -0.205 3.992 -1.022; C 0.053 2.630 -1.656; N -0.735 1.539 -1.105; C -2.097 1.674 -1.570; H -1.235 4.326 -1.155; H 0.443 4.741 -1.483; H 0.008 3.970 0.046; H 1.107 2.386 -1.551; H -0.148 2.708 -2.736; H -2.170 1.522 -2.659; H -2.750 0.957 -1.085; H -2.496 2.678 -1.378; C 1.587 0.117 -3.802; C 0.339 -0.383 -3.083; N 0.554 -0.903 -1.742; C 1.154 -2.213 -1.855; H 2.012 0.983 -3.296; H 2.359 -0.651 -3.872; H 1.327 0.414 -4.820; H -0.112 -1.175 -3.702; H -0.380 0.430 -3.033; H 1.237 -2.687 -0.885; H 2.160 -2.173 -2.296; H 0.557 -2.860 -2.513; C -0.951 -0.221 3.916; C -0.050 0.624 3.025; N -0.584 0.911 1.706; C -1.522 2.003 1.793; H -0.493 -0.345 4.900; H -1.102 -1.210 3.484; H -1.929 0.240 4.065; H 0.906 0.119 2.922; H 0.153 1.577 3.537; H -2.288 1.820 2.559; H -1.019 2.940 2.077; H -2.026 2.167 0.847; C 3.047 -2.628 1.067; C 2.086 -1.613 1.674; N 0.763 -1.545 1.076; C 0.039 -2.752 1.411; H 3.295 -2.372 0.037; H 3.975 -2.637 1.644; H 2.644 -3.642 1.080; H 1.972 -1.854 2.743; H 2.539 -0.627 1.616; H 0.403 -3.630 0.859; H -1.016 -2.643 1.183; H 0.152 -2.989 2.478; C -2.312 -3.095 -1.217; C -2.326 -1.574 -1.308; N -1.809 -0.895 -0.129; C -2.845 -0.866 0.878; H -2.887 -3.462 -0.365; H -1.293 -3.468 -1.125; H -2.752 -3.524 -2.120; H -3.363 -1.247 -1.480; H -1.755 -1.269 -2.180; H -2.475 -0.439 1.801; H -3.224 -1.873 1.096; H -3.712 -0.279 0.540"}}, {"species": "MoH(NEtMe)5", "name": "pentakis(ethylmethylamido)hydridomolybdenum", "formula": "C15H41MoN5", "spin": "singlet", "starts_relaxed": {"by the learned potential": 68, "by DFT, until clearly higher": 3}, "in_PBE0-D3(BJ)": {"bonds_to_the_centre": [{"ligand": "H", "count": 1, "distances_Å": {"Mo–H": 1.753}, "bond_order": 0.62, "relaxed_force_constant_N_per_m": 162, "ligand's_intrinsic_charge_e": -0.34}, {"ligand": "NEtMe", "count": 1, "distances_Å": {"Mo–N": 2.003}, "bond_order": 0.93, "relaxed_force_constant_N_per_m": 233, "ligand's_intrinsic_charge_e": -0.2}, {"ligand": "NEtMe", "count": 2, "distances_Å": {"Mo–N": 1.98}, "bond_order": 0.96, "relaxed_force_constant_N_per_m": 273, "ligand's_intrinsic_charge_e": -0.18}, {"ligand": "NEtMe", "count": 1, "distances_Å": {"Mo–N": 2.021}, "bond_order": 0.89, "relaxed_force_constant_N_per_m": 213, "ligand's_intrinsic_charge_e": -0.22}, {"ligand": "NEtMe", "count": 1, "distances_Å": {"Mo–N": 2.055}, "bond_order": 0.76, "relaxed_force_constant_N_per_m": 230, "ligand's_intrinsic_charge_e": -0.32}], "angles_degrees": {"H–Mo–N": [78, 85, 87, 178], "N–Mo–N": [88, 89, 90, 93, 94, 101, 103, 156, 172]}, "centre's_charge_e": {"intrinsic": 1.42, "Bader": 2.34}, "dipole_moment_D": 0.87, "highest_filled_level_eV": -5.07, "orbital_gap_eV": 3.43, "zero_point_energy_kJ_per_mol": 1475.2, "entropy_at_298_K_J_per_mol_K": 780, "strongest_harmonic_infrared_bands_[cm⁻¹,km/mol]": [[1019, 294], [1718, 310], [2972, 292], [2991, 224], [3048, 216]], "atoms_Å": "Mo 0.000 0.000 0.000; H -0.913 -1.097 1.018; C -3.878 0.244 0.637; C -2.800 1.286 0.372; N -1.752 0.823 -0.513; C -2.246 0.684 -1.866; H -4.420 -0.024 -0.271; H -4.604 0.627 1.357; H -3.424 -0.660 1.049; H -3.266 2.184 -0.058; H -2.350 1.570 1.320; H -2.842 1.563 -2.145; H -2.890 -0.196 -1.985; H -1.428 0.589 -2.573; C 0.358 -1.333 -3.597; C 0.653 -1.887 -2.212; N -0.350 -1.511 -1.230; C -1.412 -2.477 -1.146; H 0.393 -0.243 -3.581; H -0.628 -1.641 -3.950; H 1.102 -1.688 -4.314; H 0.726 -2.983 -2.259; H 1.631 -1.527 -1.890; H -2.262 -2.061 -0.611; H -1.736 -2.788 -2.147; H -1.094 -3.383 -0.610; C -1.524 0.402 3.626; C -0.122 0.447 3.039; N -0.052 0.993 1.703; C -0.035 2.438 1.688; H -2.158 -0.244 3.018; H -1.495 0.004 4.642; H -1.978 1.395 3.673; H 0.527 1.043 3.696; H 0.280 -0.566 3.010; H 0.956 2.814 1.981; H -0.256 2.826 0.695; H -0.766 2.866 2.385; C 3.127 -2.954 0.259; C 1.777 -2.434 0.734; N 1.622 -0.997 0.677; C 2.607 -0.344 1.507; H 3.129 -4.046 0.274; H 3.335 -2.631 -0.763; H 3.947 -2.616 0.894; H 0.982 -2.890 0.149; H 1.620 -2.764 1.774; H 2.323 0.691 1.689; H 3.595 -0.333 1.032; H 2.723 -0.852 2.475; C 3.458 2.105 -1.066; C 2.506 1.026 -1.566; N 1.116 1.230 -1.210; C 0.607 2.423 -1.847; H 4.490 1.821 -1.282; H 3.358 2.231 0.014; H 3.277 3.071 -1.540; H 2.595 0.957 -2.663; H 2.821 0.064 -1.162; H 0.787 2.405 -2.932; H -0.462 2.520 -1.673; H 1.087 3.332 -1.462"}}, {"species": "MeN=CHMe", "name": "N-methylethanimine", "formula": "C3H7N", "smiles": "CC=NC", "spin": "singlet"}], "run_times": ["search over shapes, conformers and spins, with the learned potential OrbMol-v2, 3 runs (11 to 73 atoms): 27 to 2,654 s each on 4 vCPUs (AMD EPYC).", "PBE0-D3(BJ) relaxations and vibrations, in the DFT code (73 atoms): 150 s on one H200.", "single points in four functionals, with PBE0's charges and bond orders, in the DFT code (73 atoms): 81 s on one H200.", "PBE0-D3(BJ) relaxations and vibrations, in the DFT code (62 atoms): 1,874 s on 32 vCPUs (AMD EPYC).", "single points in four functionals, with PBE0's charges and bond orders, in the DFT code (62 atoms): 940 s on 32 vCPUs (AMD EPYC).", "PBE0-D3(BJ) relaxations and vibrations, in the DFT code (11 atoms): 15 s on 4 vCPUs (AMD EPYC).", "single points in four functionals, with PBE0's charges and bond orders, in the DFT code (11 atoms): 34 s on 4 vCPUs (AMD EPYC).", "PBE0 single points without and with spin–orbit coupling, in the DFT code, 2 runs (62 to 73 atoms): 59 to 85 s each on 32 vCPUs (AMD EPYC).", "PBE0 single points without and with spin–orbit coupling, in the DFT code (11 atoms): 4 s on 4 vCPUs (AMD EPYC).", "search for the saddle point, with the learned potential OrbMol-v2 (73 atoms): 9,215 s on 4 vCPUs (AMD EPYC).", "PBE0-D3(BJ) saddle search and vibrations, in the DFT code (73 atoms): 636 s on one H100.", "ωB97M-V saddle search, relaxations and vibrations, in the DFT code (73 atoms): 428 s on one H200."]}